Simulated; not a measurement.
{"formula": "SrCo2Si2", "space_group": "I4/mmm", "property": "dilute substitutional solute", "of": {"solute": "Ga"}, "method": {"name": "r²SCAN supercell, relaxed in a fixed cell and corrected for its strain", "program": "dft", "known_error": "In pure non-magnetic metals, plain r²SCAN missed 22 measured heats of solution by 0.13 eV on average and up to 0.5, 32 changes of volume by 0.6 Å³ and up to 3.8, with transition metals' the worst, and 18 bindings with a vacancy by 0.07 eV and up to 0.2, and all three heats at saturation were 0.3 to 0.7 eV too high; no compound was checked."}, "notes": ["One atom of Ga took the place of one of Si or Co or Sr in a supercell of 60 atoms that repeats every 10.8 Å, and the atoms were relaxed in the fixed cell. Each of three unlike sites was calculated."], "caution": "Some of these results are doubtful; see the notes after them.", "values": {"replaces": "Si", "heat_of_solution_from_its_element_eV": -0.37, "chemical_potential_of_the_replaced_atom_for_that_heat_from_its_element_eV": -1.01, "heat_of_solution_at_saturation_eV": 0.4, "change_of_volume_Å3_per_solute_atom": 3.9}, "structure": {"cell": {"a": 3.906, "c": 10.832}, "sites": [["Sr", "2a", 0, 0, 0], ["Co", "4d", 0, 0.5, 0.25], ["Si", "4e", 0, 0, 0.3516]], "relaxed_in": "r²SCAN", "starting_structure": "a calculated one from the Materials Project"}, "ground_state": {"method": "r²SCAN", "program": "dft", "energy_above_hull_meV_per_atom": 0, "magnetic_order": "none"}, "notes_on_the_results": {"notes": ["Its heat of solution on Si is −0.37 eV, counted from α-Ga (space group Cmce), so dissolving it gives off heat. That is for the growth of the host that favours the solute most, with a chemical potential, counted from the element at 0 K, of −1.01 eV for Si, in equilibrium with elemental Co and solid SrCoSi (structure by analogy). The heat would be 1.02 eV on Co and 2.45 eV on Sr, in the growth that favours each. So those differences needn't be site preferences. The Ga prefers the site of Si to that of Co by 1.62 eV where the host is grown poorest in Si, the site of Si to that of Co by 1.12 eV where it is poorest in Co, and the site of Si to that of Co by 1.57 eV where it is poorest in Sr. At saturation the heat on Si is 0.40 eV, with chemical potentials, counted from the elements at 0 K, of −0.72 eV for Ga and −0.96 eV for Si, in equilibrium with elemental Co and solid SrGa₂ from the Materials Project. The higher the heat at saturation, the less dissolves.", "With the Ga on Si, relaxing moves the nearest atoms: 4 Co by 0.04 Å outwards. The Ga ends 0.13 Å off the site, and as nearest neighbours has 4 Co at 2.35 Å. By the cell's stress and the host's bulk modulus, each atom of Ga would swell the crystal by 3.9 Å³, or 23% of a mean atom's volume. This state has no moments, and no run started with one on the solute.", "On Co the Ga would change the volume by +7.8 Å³, and has 4 Si at 2.43 Å and 4 Co at 2.69 to 2.74 Å. On Sr it would change the volume by −9.6 Å³, ends 1.08 Å off the site, and has 4 Co at 2.50 Å and 5 Si at 2.78 to 2.82 Å.", "No site between the atoms was calculated. Each cell was relaxed again after the Ga had been pushed 0.3 Å off its place, so that no symmetry could hold it. That lowered the cell's energy by 0.38 eV for the lone Ga on Sr, and the results above are for that form. A lower form may still have been missed. Zero-point motion and the entropy of vibrations are left out."]}, "run_times": {"this_property": ["Choice of a supercell: 2 s on 16 vCPUs (AMD EPYC).", "r²SCAN single point, 3 runs (5 atoms, 1,728 k-points): 6 to 13 s each on 4 vCPUs (AMD EPYC), summing to 29 s.", "r²SCAN single point, 8 runs (60 atoms): from 38 s (16 k-points, spin-polarised) to 4.6 min (144 k-points, spin-polarised) on 16 vCPUs, summing to 17 min.", "r²SCAN relaxation in a fixed cell, 11 runs (60 atoms, 16 k-points): from 25 s (4 steps) to 2.3 min (spin-polarised, 5 steps) on 16 vCPUs, summing to 10 min.", "Together these used 7.2 vCPU-hours.", "Its runs, timed or not, include those on the perfect crystal, but not any shared ones behind its elements' energies and its competing phases."]}}